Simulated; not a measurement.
{"formula": "CuFe2S3", "space_group": "Pnma", "property": "relaxed structure and ground state", "method": {"name": "r²SCAN+D3", "program": "dft", "in_general": "The crystal is relaxed with density functional theory in a plane-wave PAW code, using r²SCAN+D3, with spin. That is r²SCAN, a meta-GGA functional, with the D3(BJ) correction for dispersion forces. DFT starts from a learned potential's guess (PET-MAD or PET-OMat) where that lies near the starting structure, and from the starting structure too where the guess goes far. A few collinear magnetic orders are tried wherever a moment survives, and the relaxation keeps the starting symmetry unless such an order lowers it. All this is at 0 K, for perfectly ordered crystals, without zero-point energy, spin–orbit coupling or a Hubbard U. D3 adds an attraction between pairs of atoms, whose strength goes by their elements and their numbers of neighbours. It is used with Becke–Johnson damping and without its three-body term. D4 has one, but its pair terms differ too, since they depend on charges and have other fitted numbers. In the binding between layers, chains or molecules, that difference outweighed the triples in about half of 38 crystals that we compared. For some elements the pairs' strength can change abruptly with the number of neighbours, which put steps of up to 75 meV per atom in the energies of their measured crystals as we scaled the cells. Such steps turned up with Cr, Mn, Fe, Co, Ni, Ge, Mo, Tc, Ru, Pd, In, Sn, W, Re, Tl and Pb, though seldom with some of them."}, "notes": ["The dispersion term of r²SCAN+D3 can change abruptly with an atom's number of neighbours. As we scaled measured crystals' cells, this put steps of up to 43 meV per atom in the energies of some with Fe. We didn't check this crystal or its elements' references for such a step. One could make its cell and energy wrong."], "caution": "Some of these results are doubtful; see the notes after them.", "values": {"volume_Å3_per_atom": 17.98, "density_g_per_cm3": 4.18, "formation_energy_eV_per_atom": -0.576, "band_gap_eV": 0.77, "least_direct_gap_eV": 0.81, "magnetic_order": "antiferromagnetic", "net_spin_moment_μB_per_formula_unit": 0.0, "largest_atomic_spin_moment_μB": 3.2}, "structure": {"cell": {"a": 6.177, "b": 10.947, "c": 6.383}, "sites": [["Cu", "4c", 0.116, 0.25, 0.0805], ["Fe", "8d", 0.1298, 0.0859, 0.5838], ["S", "4c", 0.2513, 0.25, 0.4097], ["S", "8d", 0.2396, 0.5849, 0.4117]], "relaxed_in": "r²SCAN+D3", "starting_structure": "a measured one from the Crystallography Open Database", "before_relaxation": {"space_group": "Pnma", "cell": {"a": 6.22, "b": 11.1, "c": 6.46}, "sites": [["Cu", "4c", 0.1227, 0.25, 0.0836], ["Fe", "8d", 0.1366, 0.0871, 0.5852], ["S", "4c", 0.2577, 0.25, 0.4143], ["S", "8d", 0.233, 0.5846, 0.4116]]}}, "measured": ["Measured at an unlisted temperature: a = 6.220 Å, b = 11.100 Å and c = 6.460 Å (McCammon et al., American Mineralogist 77, 937, 1992; COD 9001495). The relaxed volume is 3.2% smaller. In the measured cell, the relaxed fractional coordinates put every atom within 0.05 Å of its measured place."], "notes_on_the_results": {"notes": ["Relaxed CuFe₂S₃: space group Pnma, 24 atoms in the primitive cell, 17.98 Å³ per atom, 4.18 g/cm³", "Neighbours: Cu has 4 S (1 at 2.25, 1 at 2.26 and 2 at 2.29 Å) [CuS₄ tetrahedron, angles 105 to 114°]. Fe has 4 S (2 at 2.24, 1 at 2.27 and 1 at 2.28 Å) and 1 Fe at 2.69 Å [FeS₄ tetrahedron]. S1 has 2 Fe at 2.24 Å and 2 Cu at 2.25 and 2.26 Å. S2 has 3 Fe (1 at 2.24, 1 at 2.27 and 1 at 2.28 Å) and 1 Cu at 2.29 Å. The shortest Cu–Fe distance is 3.65 Å and Cu–Cu 3.77 Å.", "Formation energy: −0.576 eV per atom, from fcc Cu (space group Fm-3m), ferromagnetic bcc Fe (space group Im-3m) and orthorhombic S₈ (space group Fddd).", "D3's coefficients for Fe aren't steady in this crystal. As its lengths go from 85% to 102%, their change moves D3's energy by 51 meV per atom, by the program s-dftd3. In our tests of HSE06+D3, crystals in which it moved by over 8 meV per atom typically came out 2% larger in volume than in r²SCAN+rVV10, and others 3% smaller. So this cell and its energy may be false.", "Magnetism: antiferromagnetic, with no net moment. Spins are parallel out to 2.69 Å, and opposed in all of the Fe–Fe pairs at 3.59 Å and in all at 3.75 Å. The moments within atomic spheres, whose radii are about 0.4 of each atom's shortest bond and so grow with it, are Fe ±3.20, S2 ±0.04 μB.", "This is the lowest state found from 36 collinear starts. On the structure relaxed from parallel spins, rougher runs with fewer k-points give the states these energies in meV per Fe, by the share of Fe–Fe pairs that are opposed: this order (none at 2.72 Å, all at 3.66 Å and all at 3.74 Å), −361; none at 2.72 Å, none at 3.66 Å and all at 3.74 Å, −277; 1/4 at 2.72 Å, 3/4 at 3.66 Å and 3/4 at 3.74 Å, −266; half at 2.72 Å, half at 3.66 Å and half at 3.74 Å, −235; all at 2.72 Å, all at 3.66 Å and none at 3.74 Å, −172; parallel, 0. With each relaxed and with the full k-points, this state lies 397 meV per Fe below parallel spins. The list leaves out further states, from −235 up. In the list, the states at −172 and 0 are metals.", "Band gap (r²SCAN+D3): 0.77 eV, indirect, from a point near k = (0, 0.08, 0.33) to a point near k = (0.48, 0.17, 0.47). The least direct gap is 0.81 eV, at the zone-boundary point k = (0, 0.5, 0.5). Here k is in the reciprocal axes of the conventional cell."], "on_the_method": {"caveats": ["D3's coefficients for Fe aren't steady in this crystal. As its lengths go from 85% to 102%, their change moves D3's energy by 51 meV per atom, by the program s-dftd3. In our tests of HSE06+D3, crystals in which it moved by over 8 meV per atom typically came out 2% larger in volume than in r²SCAN+rVV10, and others 3% smaller. So this cell and its energy may be false.", "D3's coefficients change steeply with this crystal's size, which may have given it a false cell, energy, modulus or magnetic order."]}}, "run_times": {"this_calculation": ["r²SCAN+D3 single point, 2 runs (24 atoms): 14 s (72 k-points, light settings) and 39 s (24 k-points, spin-polarised) on 4 vCPUs.", "r²SCAN+D3 single point, 35 runs (spin-polarised): from 12 s to 2.4 min (both of those: 24 atoms, 72 k-points, light settings) on 16 vCPUs, summing to 36 min.", "r²SCAN+D3 relaxation, 3 runs (24 atoms, spin-polarised): from 24 s (48 k-points, 6 steps) to 66 s (90 k-points, 7 steps) on 16 vCPUs, summing to 2.2 min.", "r²SCAN+D3 single point, 3 runs (24 atoms, 72 k-points, spin-polarised, light settings): 46 s to 2.5 min each on 16 vCPUs, summing to 4.5 min.", "r²SCAN+D3 single point with band energies, 3 runs (24 atoms, 90 k-points, spin-polarised): from 33 s (bands at 62 k-points) to 89 s (bands at 50 k-points) on 16 vCPUs, summing to 2.8 min.", "s-dftd3, D3 dispersion energies at several volumes (24 atoms): 1 s on 4 vCPUs (AMD EPYC).", "Together these used 12 vCPU-hours."]}}